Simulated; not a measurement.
{"formula": "HgPdTeO6", "space_group": "P-31c", "property": "effective masses", "method": {"name": "r²SCAN without spin–orbit coupling or phonons, as the bare bands' conductivity masses, averaged over each edge's carriers at 300 K", "program": "The DFT code and BoltzTraP2 26.3.1", "known_error": "We have no test on the edges of a gap that may lie between d levels, whose masses depend strongly on the functional."}, "notes": ["A carrier's mass is the harmonic mean over directions.", "The distance to the next band is the least at one k-point, among the states within 0.1 eV of the edge.", "Spin–orbit coupling on its heavy atoms can change the masses markedly.", "Coordinates of k are in the reciprocal axes of the conventional cell.", "The remaining notes are on the crystal's structure and ground state.", "In our tests on compounds of Rh, Ir, Pd, Pt or Au with oxygen or a halogen, the gap in r²SCAN was typically 30 to 50% narrower than HSE06's, which may itself be too wide."], "values": {"electron_mass_mₑ": 0.46, "electron_masses_by_direction_mₑ": {"in the ab plane": 0.47, "along c": 0.45}, "electron_density_of_states_mass_mₑ": 0.45, "effective_density_of_conduction_states_at_300_K_per_cm3": 7.6e+18, "conduction_bottom_at": "Γ", "distance_to_the_next_conduction_band_eV": 0.64, "hole_mass_mₑ": 2.9, "hole_masses_by_direction_mₑ": {"in the ab plane": 3.2, "along c": 2.3}, "hole_density_of_states_mass_mₑ": 7.6, "effective_density_of_valence_states_at_300_K_per_cm3": 5.3e+20, "valence_top_at": "near k = (0.55, −0.27, 0.45)", "distance_to_the_next_valence_band_eV": 0.0}, "structure": {"cell": {"a": 5.192, "c": 9.891}, "sites": [["Hg", "2b", 0, 0, 0], ["Pd", "2c", "1/3", "2/3", 0.25], ["Te", "2d", "2/3", "1/3", 0.25], ["O", "12i", 0.0078, 0.3711, 0.6413]], "relaxed_in": "r²SCAN", "starting_structure": "a calculated one from the Alexandria database"}, "ground_state": {"method": "r²SCAN", "program": "dft", "energy_above_hull_meV_per_atom": 0, "magnetic_order": "none"}, "run_times": {"this_property": ["r²SCAN single point with band energies, 3 runs (18 atoms, 48 k-points): from 17 s (bands at 1 k-point) to 36 s (bands at 40 k-points) on 4 vCPUs (Intel Xeon), summing to 84 s.", "r²SCAN single point with band energies, 3 runs (18 atoms, 48 k-points): from 27 s (bands at 252 k-points) to 36 s (bands at 320 k-points) on 16 vCPUs (Intel Xeon), summing to 96 s.", "BoltzTraP2, band interpolation and Boltzmann transport (18 atoms, 8 bands, 282 irreducible k-points): 8 s on 4 vCPUs (Intel Xeon).", "Together these used 32 vCPU-minutes."]}}